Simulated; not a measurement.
{"series": "Binding of C₂H₃N₃, to give M(I) with 1 × 1,2,4-triazole, at a net charge of +1", "what_changes": "the element M", "about": "These values are gathered from the members' own records, and the series may have further members that aren't given here. A pair of members is compared in the methods that have both. The methods disagree on it if two put it in opposite orders, each by more than any stated margin, and it's otherwise too close to tell if one is within that margin. Signs are counted likewise. A percentage is null where the mean size is within the margin. Agreement between methods doesn't show that they're right.", "quantities": [{"quantity": "log₁₀ K of binding, with 12 outer waters", "methods_and_checks": ["Single points in def2-TZVPD and SMD water, with any CCSD(T) in a local approximation (DLPNO) and near its basis limit, on B3LYP-D4's structures and vibrations of the lowest forms that a learned potential proposed, at 25 °C. Any CCSD(T) has ωB97M-V's outer waters. All methods share their arrangements, which scatter by about 6 kJ/mol a solute, so small differences between members may be chance. Against 553 binding constants that were measured, or follow from measured constants, ωB97M-V's values with 12 outer waters were 2.5 powers of ten off on average (50% of their mean size), with a mean error of +1.8. The other methods' average misses were: PBE0-D3(BJ) 3.3, r²SCAN-D4 2.9, CCSD(T) 2.5 (on 131). Between like-charged cases that differ only in the ion or the ligand, the 2741 changes were off by 67% of their measured mean size, and 92% of the 1754 of a power of ten or more had the right sign. Within one oxidation state, the 2708 changes were off by 67% of their measured mean size, and 92% of the 1736 of a power of ten or more had the right sign. The check of ωB97M-V, whose marks were 2 powers of ten, 50% and 85%, was missed."], "members": [{"member": "Cu", "note": "[Cu(H₂O)₄]⁺ + C₂H₃N₃ ⇌ [Cu(C₂H₃N₃)(H₂O)₂]⁺ + 2 H₂O. Its record lists a doubt.", "ωB97M-V": 3.8, "PBE0-D3(BJ)": 4.1, "r²SCAN-D4": 5.4, "CCSD(T)": 6.6}, {"member": "Ag", "note": "[Ag(H₂O)₄]⁺ + C₂H₃N₃ ⇌ [Ag(C₂H₃N₃)(H₂O)₂]⁺ + 2 H₂O. Its record lists a doubt.", "ωB97M-V": -0.2, "PBE0-D3(BJ)": 0.2, "r²SCAN-D4": 0.3}, {"member": "Au", "note": "[Au(H₂O)₂]⁺ + C₂H₃N₃ ⇌ [Au(C₂H₃N₃)(H₂O)]⁺ + H₂O.", "ωB97M-V": 8.0, "PBE0-D3(BJ)": 8.0, "r²SCAN-D4": 7.6, "CCSD(T)": 9.6}], "agreement": {"margin": 0.5, "all methods": {"on_each_member's_sign": {"agree": 2, "disagree": 0, "too_close_to_tell": 1}, "on_each_pair's_order": {"agree": 3, "disagree": 0}}, "PBE0-D3(BJ) against ωB97M-V": {"on_each_member's_sign": {"agree": 2, "disagree": 0, "too_close_to_tell": 1}, "on_each_pair's_order": {"agree": 3, "disagree": 0}, "mean_difference": 0.233, "mean_absolute_difference_as_percent_of_the_mean_size": 5.8, "mean_absolute_difference_in_changes_between_members_as_percent_of_their_mean_size": 4.9}, "r²SCAN-D4 against ωB97M-V": {"on_each_member's_sign": {"agree": 2, "disagree": 0, "too_close_to_tell": 1}, "on_each_pair's_order": {"agree": 3, "disagree": 0}, "mean_difference": 0.567, "mean_absolute_difference_as_percent_of_the_mean_size": 20.8, "mean_absolute_difference_in_changes_between_members_as_percent_of_their_mean_size": 24.4}, "CCSD(T) against ωB97M-V": {"on_each_member's_sign": {"agree": 2, "disagree": 0}, "on_each_pair's_order": {"agree": 1, "disagree": 0}, "mean_difference": 2.2, "mean_absolute_difference_as_percent_of_the_mean_size": 37.3, "mean_absolute_difference_in_changes_between_members_as_percent_of_their_mean_size": 28.6}}}, {"quantity": "log₁₀ K of binding, with no outer waters", "methods_and_checks": ["Single points in def2-TZVPD and SMD water, with any CCSD(T) in a local approximation (DLPNO) and near its basis limit, on B3LYP-D4's structures and vibrations of the lowest forms that a learned potential proposed, at 25 °C. Each species' form was chosen by ωB97M-V, allowing for outer waters, and so needn't be its lowest without them, or in another method. Against 553 binding constants that were measured, or follow from measured constants, ωB97M-V's values with no outer waters were 9.3 powers of ten off on average (185% of their mean size), with a mean error of +9.3. The other methods' average misses were: PBE0-D3(BJ) 10.0, r²SCAN-D4 10.1, LC-ωPBE-D3(BJ) 10.4, CCSD(T) 9.1 (on 188). Between like-charged cases that differ only in the ion or the ligand, the 2741 changes were off by 121% of their measured mean size, and 93% of the 1754 of a power of ten or more had the right sign. Within one oxidation state, the 2708 changes were off by 120% of their measured mean size, and 93% of the 1736 of a power of ten or more had the right sign. The check of ωB97M-V, whose marks were 2 powers of ten, 50% and 85%, was missed."], "members": [{"member": "Cu", "note": "[Cu(H₂O)₄]⁺ + C₂H₃N₃ ⇌ [Cu(C₂H₃N₃)(H₂O)₂]⁺ + 2 H₂O. Its record lists a doubt.", "ωB97M-V": 5.1, "PBE0-D3(BJ)": 6.1, "r²SCAN-D4": 6.8, "LC-ωPBE-D3(BJ)": 7.1, "CCSD(T)": 7.9}, {"member": "Ag", "note": "[Ag(H₂O)₅]⁺ + C₂H₃N₃ ⇌ [Ag(C₂H₃N₃)(H₂O)₂]⁺ + 3 H₂O. Its record lists a doubt.", "ωB97M-V": 4.2, "PBE0-D3(BJ)": 5.7, "r²SCAN-D4": 4.6, "LC-ωPBE-D3(BJ)": 6.5, "CCSD(T)": 6.6}, {"member": "Au", "note": "[Au(H₂O)₂]⁺ + C₂H₃N₃ ⇌ [Au(C₂H₃N₃)(H₂O)]⁺ + H₂O.", "ωB97M-V": 10.2, "PBE0-D3(BJ)": 11.8, "r²SCAN-D4": 11.6, "LC-ωPBE-D3(BJ)": 11.7, "CCSD(T)": 11.8}], "agreement": {"margin": 0.5, "all methods": {"on_each_member's_sign": {"agree": 3, "disagree": 0}, "on_each_pair's_order": {"agree": 2, "disagree": 0, "too_close_to_tell": 1}}, "PBE0-D3(BJ) against ωB97M-V": {"on_each_member's_sign": {"agree": 3, "disagree": 0}, "on_each_pair's_order": {"agree": 2, "disagree": 0, "too_close_to_tell": 1}, "mean_difference": 1.37, "mean_absolute_difference_as_percent_of_the_mean_size": 21.0, "mean_absolute_difference_in_changes_between_members_as_percent_of_their_mean_size": 10.0}, "r²SCAN-D4 against ωB97M-V": {"on_each_member's_sign": {"agree": 3, "disagree": 0}, "on_each_pair's_order": {"agree": 3, "disagree": 0}, "mean_difference": 1.17, "mean_absolute_difference_as_percent_of_the_mean_size": 17.9, "mean_absolute_difference_in_changes_between_members_as_percent_of_their_mean_size": 21.7}, "LC-ωPBE-D3(BJ) against ωB97M-V": {"on_each_member's_sign": {"agree": 3, "disagree": 0}, "on_each_pair's_order": {"agree": 3, "disagree": 0}, "mean_difference": 1.93, "mean_absolute_difference_as_percent_of_the_mean_size": 29.7, "mean_absolute_difference_in_changes_between_members_as_percent_of_their_mean_size": 13.3}, "CCSD(T) against ωB97M-V": {"on_each_member's_sign": {"agree": 3, "disagree": 0}, "on_each_pair's_order": {"agree": 3, "disagree": 0}, "mean_difference": 2.27, "mean_absolute_difference_as_percent_of_the_mean_size": 34.9, "mean_absolute_difference_in_changes_between_members_as_percent_of_their_mean_size": 20.0}}}, {"quantity": "the product's shortest bond from the centre to that ligand, in Å", "methods_and_checks": ["B3LYP-D4 in C-PCM water, with no outer waters. Each species' form was chosen by ωB97M-V, allowing for outer waters, and so needn't be its lowest without them, or in another method."], "members": [{"member": "Cu", "note": "In [Cu(C₂H₃N₃)(H₂O)₂]⁺.", "B3LYP-D4": 1.914}, {"member": "Ag", "note": "In [Ag(C₂H₃N₃)(H₂O)₂]⁺.", "B3LYP-D4": 2.142}, {"member": "Au", "note": "In [Au(C₂H₃N₃)(H₂O)]⁺.", "B3LYP-D4": 2.012}]}]}